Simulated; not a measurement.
{"formula": "MnPtSe4", "space_group": "C2/m", "property": "lattice thermal conductivity", "of": {"temperature_K": 600}, "method": {"name": "the phonons' Boltzmann equation with three-phonon, four-phonon and isotope scattering but none by electrons or spins, and wave-like tunnelling between branches, on forces from r²SCAN+rVV10", "program": "The DFT code, phono3py 4.13 and FourPhonon 1.3, with our own scripts for the force constants", "known_error": "In our test on six metals, against the lattice's part in published calculations that have the electrons' scattering, three came within 15% and three were about 2 to 4 times too high, and four carbides and nitrides that we checked for their high values were 4 to 9 times too high."}, "notes": ["The crystal is taken as perfectly ordered, and any mixing of its elements on one kind of site, as in a solid solution, would usually lower the conductivity, and greatly if their masses differ widely.", "The conductivity is a mean over directions, for the perfect lattice as it is at 0 K, whether or not that survives to this temperature.", "The force constants were fitted to the forces in 118 randomly displaced supercells, without the long-range forces of Born charges, which need a gap.", "Across weak bonds the value is the least sure: in three layered crystals, other random supercells moved it by 11 to 24%, and the ratio of the best direction to the worst by up to 37%.", "The forces are those of the antiferromagnetic state that was calculated, at 0 K. Heat that the spins carry is left out, and so is their scattering of phonons. That scattering would lower the lattice's part, above all where the spins are disordered.", "The strongest bonds set the cubic forces' share, which says little of a loosely held atom.", "The carriers' medians are weighted by the heat that each mode carries, and that of the free path needn't be the product of the other two. These medians follow whichever modes still carry the heat, so more scattering can raise them.", "The carriers' speed along a direction is only its part that way, and the figures that name no direction are of the mean.", "Branches are counted from the lowest at each wavevector.", "The phonons' mesh has 2,090 wavevectors, and a listed mode's share of the heat is that of all its equivalent wavevectors together. The modes nearest Γ also stand for the longer waves that the mesh misses, so their shares, and those of the lowest frequencies, depend on the mesh.", "Tunnelling between branches is in the conductivity, and is left out of the shares of the heat and of the medians.", "The grains' walls are taken to scatter every phonon. The values by axis within one grain include tunnelling.", "An element's sites are numbered in the order in which the structure lists them.", "The heat capacity and the diffusivity too are the vibrations' alone.", "The supercells' electrons are smeared by 0.2 eV, which weakens any anomaly that comes from the Fermi surface.", "Wavevectors q are in the reciprocal axes of the conventional cell.", "The values leave out spin–orbit coupling.", "The remaining notes are on the crystal's structure and ground state.", "Without a U, r²SCAN+rVV10 can turn an insulating sulfide or selenide with moments into a metal, as r²SCAN did GaV₄S₈ in our tests, though most such metals had no gap in HSE06 either.", "r²SCAN+rVV10 can give a metal moments that are too large, or that the real one lacks, and can choose the wrong order."], "structure": {"cell": {"a": 12.758, "b": 3.653, "c": 6.301, "beta": 119.75}, "sites": [["Mn", "2a", 0, 0, 0], ["Pt", "2d", 0, 0.5, 0.5], ["Se", "4i", 0.1217, 0, 0.4539], ["Se", "4i", 0.3768, 0, 0.0399]], "relaxed_in": "r²SCAN+rVV10", "starting_structure": "a calculated one from the Alexandria database"}, "values": {"conductivity_W_per_m_K": 6.5, "conductivity_by_axis_W_per_m_K": {"a": 2.5, "b": 11, "c": 7.3}, "principal_conductivities_W_per_m_K": [0.85, 7.3, 11], "isotopically_pure_conductivity_W_per_m_K": 6.6, "conductivity_in_100_nm_grains_W_per_m_K": 4.8, "conductivity_by_axis_within_one_100_nm_grain_W_per_m_K": {"a": 1.8, "b": 8.7, "c": 5.2}, "frequency_below_which_heat_is_carried_in_100_nm_grains_cm-1": {"50%": 62, "90%": 114}, "percent_of_heat_by_the_lowest_three_branches_in_100_nm_grains": 72, "lattice_thermal_diffusivity_mm2_per_s": 3.4, "isochoric_heat_capacity_MJ_per_m3_K": 1.92, "heat_carriers": {"median_free_path_nm": 26, "median_speed_km_per_s": 2.1, "median_lifetime_ps": 11, "percent_of_heat_capacity_that_carries_half_the_heat": 4.7}, "heat_carriers_along_the_best_direction": {"median_speed_km_per_s": 1.9, "median_lifetime_ps": 9.8, "percent_of_heat_capacity_that_carries_half_the_heat": 3.7}, "heat_carriers_along_the_worst_direction": {"median_speed_km_per_s": 0.61, "median_lifetime_ps": 14, "percent_of_heat_capacity_that_carries_half_the_heat": 1.3}, "frequency_below_which_heat_is_carried_cm-1": {"50%": 56, "90%": 107}, "percent_of_heat_by_frequency_cm-1": {"0 to 20": 9, "20 to 40": 20, "40 to 60": 26, "60 to 80": 21, "80 to 100": 12, "100 to 120": 6, "120 to 140": 2, "over 140": 4}, "percent_of_heat_by_branch": {"1": 21, "2": 27, "3": 28, "4": 8, "5": 7, "6": 4, "7 to 18": 4}, "modes_that_carry_the_most_heat": [{"branch": 3, "at": "q = (2/11, 0, −1/11)", "equivalent_wavevectors": 2, "frequency_cm-1": 20, "speed_km_per_s": 3.9, "lifetime_ps": 110, "percent_of_heat": 1.7}, {"branch": 3, "at": "q = (0, 1/19, 0)", "equivalent_wavevectors": 2, "frequency_cm-1": 21, "speed_km_per_s": 4.2, "lifetime_ps": 59, "percent_of_heat": 1.0}, {"branch": 3, "at": "q = (1/55, 1/19, 1/11)", "equivalent_wavevectors": 4, "frequency_cm-1": 28, "speed_km_per_s": 3.9, "lifetime_ps": 34, "percent_of_heat": 0.9}, {"branch": 2, "at": "q = (2/11, 1/19, −1/11)", "equivalent_wavevectors": 4, "frequency_cm-1": 17, "speed_km_per_s": 2.6, "lifetime_ps": 72, "percent_of_heat": 0.8}, {"branch": 2, "at": "q = (1/55, 0, 1/11)", "equivalent_wavevectors": 2, "frequency_cm-1": 11, "speed_km_per_s": 2.3, "lifetime_ps": 140, "percent_of_heat": 0.8}, {"branch": 3, "at": "q = (1/5, 1/19, 0)", "equivalent_wavevectors": 4, "frequency_cm-1": 23, "speed_km_per_s": 3.8, "lifetime_ps": 27, "percent_of_heat": 0.7}, {"branch": 2, "at": "q = (1/5, 1/19, 0)", "equivalent_wavevectors": 4, "frequency_cm-1": 14, "speed_km_per_s": 2.5, "lifetime_ps": 61, "percent_of_heat": 0.7}, {"branch": 3, "at": "q = (2/11, 1/19, −1/11)", "equivalent_wavevectors": 4, "frequency_cm-1": 29, "speed_km_per_s": 4.0, "lifetime_ps": 24, "percent_of_heat": 0.6}], "heat_capacity_weighted_anharmonic_linewidth_percent_of_frequency": 1.4, "cubic_forces_at_classical_thermal_displacements_percent_of_harmonic": 24, "four_phonon_percent_of_heat_carrying_phonons_scattering": 10, "tunnelling_percent_of_conductivity": 1}, "ground_state": {"method": "r²SCAN+rVV10", "program": "dft", "energy_above_hull_meV_per_atom": 26, "magnetic_order": "antiferromagnetic"}, "notes_on_the_results": {"notes": ["The direction of the lowest principal value lies along the normal to b and c.", "In r²SCAN+rVV10 the crystal has no gap, or one of under 0.1 eV. Heat that electrons carry, which is most of a good metal's, is left out, and so is their scattering of phonons. In our test, InAs, InSb and black phosphorus, whose calculated gaps are under 0.1 eV, came within 13% of their measured conductivities. Cu, TiC and θ-TaN came within 15% of the lattice's part in published calculations that have that scattering, but W was 4 times as high. Al was about 2 to 3.5 times as high as published even without it. TiN, HfN, TaC and NbC, which were checked for their high values, were 4 to 9 times as high as published lattice parts.", "The conductivity would be 16% higher without four-phonon scattering, and 12% lower in the relaxation-time approximation.", "Our own correction for the longest sound waves, which phono3py's mesh samples poorly, gives 5% of the conductivity.", "By the fitted force constants, the lowest optical mode at Γ is 79 cm⁻¹, moving the atoms mostly along a, with 63% of its kinetic energy on Se (46% on Se2 and 18% on Se1), 20% on Pt and 16% on Mn; and the lowest mode of the waves that double the cell, at the zone-boundary point q = (1, 0, 0), is 25 cm⁻¹, moving the atoms mostly along b, with 53% of its kinetic energy on Se (28% on Se1 and 25% on Se2) and 38% on Pt. Under 40 cm⁻¹ the fit can be off by tens of cm⁻¹, and can hide a weak instability. A mode can be low because its atoms are heavy, so these shares needn't show which atom is held most loosely.", "A separate calculation of its harmonic spectrum, by frozen waves, found no imaginary mode at its own wavevectors."]}, "run_times": {"this_property": ["Drawing of randomly displaced supercells: 1 s on 4 vCPUs (AMD EPYC).", "r²SCAN+rVV10 single point, 122 runs (spin-polarised): from 34 s (36 atoms, 18 k-points) to 2.6 min (60 atoms, 24 k-points) on 16 vCPUs (AMD EPYC), summing to 2.8 h.", "phono3py and FourPhonon, phonon Boltzmann transport with three-phonon scattering and randomly sampled four-phonon processes, after a fit of force constants to given forces (6 atoms, 2,090 three-phonon q-points): 7.0 min on 16 vCPUs (AMD EPYC).", "Together these used 47 vCPU-hours."]}}